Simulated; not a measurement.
{"what": "the Ta 4f, Ti 2p and O 1s XPS lines at a defect", "defect": "a vacancy of O", "place": "1.9 Å from the electrode's outer plane at interface 2", "stack": "amorphous Ta₂O₅ between TiN(001) electrodes with 5.2 more O per nm²", "model": "The clean cell has 282 atoms and an area of 116 Å², with sides of 10.8 and 10.8 Å. It repeats the electrode and the oxide with no vacuum, so it's a shorted capacitor with two interfaces, whose outer planes of metal are 21.3 Å apart. The electrode is 5 atomic planes of rock-salt TiN(001). It has r²SCAN's lattice. The oxide has 6 O atoms beyond its formula for each interface. So thin a glass lies partly in layers along the electrodes. The learned potential PET-MAD melted the oxide and cooled it over 19 ps to its bulk's density, with springs that kept the electrode whole and the layers from mixing. r²SCAN took the lowest of 3 such stacks, tried 28 local disturbances on it (none of the last round lowered it by over 0.06 eV), and relaxed its atoms and period. It is one model, and a real interface has many structures. A barrier comes from a straight line through the oxide's inner potentials, extended towards the metal, though in a glass they can bend. ", "method": "XPS binding energies by ΔSCF in VASP 6.6.1, with plane waves to 420 eV and PAW potentials, in the meta-GGA r²SCAN, the meta-GGA LAK and the GGA PBEsol, each self-consistent. A binding energy is the total energy with one core electron taken from one atom, less the ground state's, with the atoms held. The valence electrons relax about the hole. The hole is spherical and has no spin, and the other core electrons are frozen, so there are no multiplets, spin–orbit splittings, satellites or widths. The structures were relaxed beforehand in our DFT code's r²SCAN. The runs have the one k-point (¼, ¼, 0), 0.2 eV of Gaussian smearing and no spin. The electron goes to the Fermi level, so the cell stays neutral. The hole's periodic images are removed by this study's own model of a Gaussian charge between grounded plates, with the oxide's calculated optical permittivity. The metal's electrons screen the hole, partly on its own atom, whose gain is counted in the bands within about 1 eV of the Fermi level. Holes are made only in the metal and within about 5.5 Å of it, since in so small a cell a further one and its images can pull the oxide's conduction band down to the Fermi level. The defect has the lowest form that a search found near its site, from starts that were built by rule or proposed by learned potentials. It's named as it was built, and its bonds show what it became. Only a few of the added and near atoms have a hole. Most near ones were picked for a bond to an added atom or for the largest change of their potential in our DFT code, so they aren't typical. The Fermi level sets its charge. Its own images are removed by that model too, with the static permittivity and a charge that is fitted to the far atoms' levels. The PAW files are N, O, Ta_sv_GW and Ti_sv. Where mixing didn't settle, a run went on by direct minimisation, and any error from FEXCP is that first try's.", "known_errors": "Against measurements, this study's HSE06 values (r²SCAN's at metals) were off on average by 0.32 eV (28.4%) in 55 shifts of atoms at interfaces or defects (with the right sign in 50 of the 51 of 0.3 eV or more), 0.33 eV (12.1%) in 16 shifts between layers (with the right sign in 16 of the 16 of 0.3 eV or more) and 0.42 eV (42% of a typical shift of 1 eV) in 38 lines counted from another element's or from a metal's Fermi level. Our marks are 25% with nine right signs in ten for each of the first two groups, and 0.5 eV for the third. By those, the first misses. Without GeO₂'s values, whose miss led us to change Ge's PAW file, the first group was 0.29 eV (26.6%) off, and the first misses. 49 more measured values have no calculated one. A measured peak's assignment to a bonding is itself often inferred, and some were measured on another shell, as Ga's and Ge's 3d. Of the shifts in the first two groups, O's 12 were 0.50 eV (32.1%) off. As a test of the frozen core, HSE06's shifts between gas molecules were set against all-electron ΔSCF in PySCF: Ta 4f was, in one shift, 0.02 eV (1%) too small; Ti 2p was, in one shift, 0.29 eV (7%) too large; O 1s was, on average over 15 shifts, 0.02 eV (1%) off. The oxide's binding energies include this model's interface dipole, and are probably too high: against 18 measurements, such stacks' barriers for electrons in our DFT code's HSE06 were 0.8 eV off on average (25%) with oxidised interfaces and 1.3 eV (42%) with stoichiometric ones, mostly too low. In r²SCAN, in two stacks on Ru, a 4 × 4 mesh of k-points lowered the metal's line by 0.12 to 0.13 eV, which can be most of a metal atom's shift, and six of the oxide's by up to 0.06 eV (6% of a shift of 1 eV). In four stacks, twice the area moved eight of the oxide's lines by −0.07 to +0.12 eV. It raised most those whose hole draws part of an electron into the oxide, as happens where the barrier is low. ", "notes": ["No value is given where the hole and its periodic images pull an empty level of the oxide down to the Fermi level, and so draw electrons from the metal, which sudden photoemission need not do. That is so in r²SCAN, LAK and PBEsol for Ta149 in the clean stack.", "A hole within 3.5 Å of the metal can take much of an electron from it. Its value is then that of this well-screened state, which lies up to about 1 eV under the poorly screened one, may hold only part of the line's intensity, and doesn't count in a mean line. That is so in r²SCAN, LAK and PBEsol for Ta224 in the clean stack, and in r²SCAN and LAK for Ta146 with the defect."], "conventions": "A shift is positive where the binding energy is higher, and counts from a layer's mean line in the clean stack: Ta 4f and O 1s from that of the amorphous Ta₂O₅ and Ti 2p from that of the electrode. A mean line is that of the layer's regular inner atoms, with their mean initial state and the mean screening of up to three of them. In the oxide they are those 3 to 5.5 Å from the metal, which screens them more than it would a thick film, and so unevenly that this zero is uncertain by a few tenths of an eV. A shift's initial-state part is that of the core's Kohn–Sham level in the ground state, and its final-state part is the rest, which comes from how the hole is screened. Each binding energy is calculated as a difference from the same line in a gas, and put on an absolute scale by the measured Ti 2p₃/₂ at 465.4 eV in TiCl₄ (as given in Kahk, Faraday Discuss., 236, 364, 2022) and O 1s at 539.9 eV in H₂O (as given in Huang, J. Chem. Theory Comput., 20, 7990, 2024). A shift uses no measured value. Bader charges are our DFT code's, in r²SCAN, without the hole. Atoms keep their numbers in the clean stack. A depth counts from the plane that divides two layers, which an interface's own atoms can lie on either side of. Added atoms follow the last. A change is an atom's binding energy with the defect, less its own in the clean stack. Places in Å count from the defect's centre, with z across the layers.", "mean_lines_of_the_clean_stack": [{"line": "Ti 2p", "layer": "electrode", "inner_atoms": 13, "of_which_a_hole_counts_in_the_mean": 1, "shift_eV": "the zero", "Ti 2p₃/₂ binding energy from the Fermi level, eV": {"r²SCAN": 455.05, "LAK": 454.92, "PBEsol": 455.5}, "standard_deviation_of_their_initial_state_shifts_in_PBEsol_eV": 0.02}, {"line": "Ta 4f", "layer": "amorphous Ta₂O₅", "inner_atoms": 14, "of_which_a_hole_counts_in_the_mean": 1, "shift_eV": "the zero", "part of the line that is screening by the other layers, in the continuum model, eV": -0.37}, {"line": "O 1s", "layer": "amorphous Ta₂O₅", "inner_atoms": 31, "of_which_a_hole_counts_in_the_mean": 3, "shift_eV": "the zero", "O 1s binding energy from the Fermi level, eV": {"r²SCAN": 530.4, "LAK": 530.43, "PBEsol": 530.49}, "standard_deviation_of_their_initial_state_shifts_in_PBEsol_eV": 0.34}], "the_same_atoms_in_the_clean_stack": [{"atom": "Ta146", "place": "3.3 Å into the amorphous Ta₂O₅ from the electrode's outer plane at interface 2", "bonds_angstrom": {"O176": 1.854, "O263": 1.933, "O248": 1.937, "O186": 2.055, "O282": 2.062, "O175": 2.195}, "bader_charge": 3.04, "parts_of_PBEsol's_shift_eV": {"initial_state": -0.24, "final_state": -0.09}, "Ta 4f binding energy from the Fermi level, less that of gaseous TaF₅ from the vacuum, eV": {"r²SCAN": -10.34, "LAK": -10.19, "PBEsol": -10.22}}, {"atom": "Ti19", "place": "in the electrode's outer plane at interface 2", "bonds_angstrom": {"O282": 1.75, "N8": 2.102, "N7": 2.13, "N16": 2.17, "N1": 2.216, "N37": 2.43}, "bader_charge": 2.06, "Ti 2p shift, eV": {"r²SCAN": 0.89, "LAK": 0.94, "PBEsol": 0.76}, "parts_of_PBEsol's_shift_eV": {"initial_state": 0.34, "final_state": 0.42}, "Ti 2p₃/₂ binding energy from the Fermi level, eV": {"r²SCAN": 455.94, "LAK": 455.85, "PBEsol": 456.26}}, {"atom": "O248", "place": "3.8 Å into the amorphous Ta₂O₅ from the electrode's outer plane at interface 2", "bonds_angstrom": {"Ta243": 1.9, "Ta146": 1.937}, "bond_angles_degrees": [137], "bader_charge": -1.17, "O 1s shift, eV": {"r²SCAN": -0.79, "LAK": -0.81, "PBEsol": -0.73}, "parts_of_PBEsol's_shift_eV": {"initial_state": -0.58, "final_state": -0.15}, "O 1s binding energy from the Fermi level, eV": {"r²SCAN": 529.62, "LAK": 529.62, "PBEsol": 529.76}, "its_gain_of_electrons_with_the_hole_in_r²SCAN": 0.0}], "with_the_defect": [{"place": "1.9 Å into the amorphous Ta₂O₅ from the electrode's outer plane at interface 2", "atoms_with_a_hole": [{"atom": "Ta146", "which": "2.4 Å from the defect's centre", "place": "3.3 Å into the amorphous Ta₂O₅ from the electrode's outer plane at interface 2", "bonds_angstrom": {"O263": 1.834, "O176": 1.872, "O248": 1.904, "O186": 1.978, "O175": 2.144}, "bader_charge": 2.95, "Ta 4f shift, eV": {"LAK": -0.3}, "parts_of_PBEsol's_shift_eV": {"final_state": 0.0}, "Ta 4f binding energy from the Fermi level, less that of gaseous TaF₅ from the vacuum, eV": {"r²SCAN": -10.27, "LAK": -10.13, "PBEsol": -10.14}, "its_gain_of_electrons_with_the_hole_in_r²SCAN": 0.32, "change_eV": {"r²SCAN": 0.07, "LAK": 0.06, "PBEsol": 0.08}, "parts_of_PBEsol's_change_eV": {"initial_state": -0.02, "final_state": 0.1}}, {"atom": "Ti19", "which": "2.2 Å from the defect's centre", "place": "in the electrode's outer plane at interface 2", "bonds_angstrom": {"N37": 1.934, "N16": 2.079, "N1": 2.081, "N8": 2.095, "N7": 2.129}, "bader_charge": 1.94, "Ti 2p shift, eV": {"r²SCAN": 0.54, "LAK": 0.59, "PBEsol": 0.42}, "parts_of_PBEsol's_shift_eV": {"final_state": 0.06}, "Ti 2p₃/₂ binding energy from the Fermi level, eV": {"r²SCAN": 455.59, "LAK": 455.51, "PBEsol": 455.92}, "change_eV": {"r²SCAN": -0.35, "LAK": -0.35, "PBEsol": -0.34}, "parts_of_PBEsol's_change_eV": {"initial_state": 0.02}}, {"atom": "O248", "which": "1.8 Å from the defect's centre", "place": "3.2 Å into the amorphous Ta₂O₅ from the electrode's outer plane at interface 2", "bonds_angstrom": {"Ta146": 1.904, "Ta243": 2.053}, "bond_angles_degrees": [130], "bader_charge": -1.24, "O 1s shift, eV": {"r²SCAN": -0.25, "LAK": -0.23, "PBEsol": -0.27}, "parts_of_PBEsol's_shift_eV": {"initial_state": -0.2, "final_state": -0.07}, "O 1s binding energy from the Fermi level, eV": {"r²SCAN": 530.16, "LAK": 530.2, "PBEsol": 530.21}, "its_gain_of_electrons_with_the_hole_in_r²SCAN": 0.0, "change_eV": {"r²SCAN": 0.54, "LAK": 0.58, "PBEsol": 0.45}, "parts_of_PBEsol's_change_eV": {"initial_state": 0.38, "final_state": 0.07}}], "near_atoms_angstrom": {"O248": [-1.17, -0.46, -1.29], "Ti19": [-0.06, -0.76, 2.11], "Ta146": [-1.26, 1.44, -1.42], "N8": [-0.46, 1.3, 2.0], "N7": [2.02, -0.31, 2.0], "O175": [-2.84, 1.06, -0.02], "O186": [-0.87, 2.91, -0.15], "O176": [0.24, 1.81, -2.48], "N16": [-2.1, -1.14, 2.05], "Ti12": [1.6, 1.73, 2.12], "Ti20": [-2.55, 0.94, 1.87], "O182": [2.33, -2.35, 0.03], "O279": [-1.82, -2.94, -0.08], "N1": [0.34, -2.8, 2.03], "Ta243": [-2.63, -1.88, -1.51], "O133": [1.96, -1.81, -2.57], "Ti13": [-0.86, 3.35, 1.59]}, "PBEsol's initial-state changes of the near atoms' lines, with no hole, eV": {"O248 1s": 0.38, "Ti19 2p": 0.02, "Ta146 4f": -0.02, "N8 1s": 0.37, "N7 1s": 0.19, "O175 1s": 0.02, "O186 1s": 0.2, "O176 1s": 0.03, "N16 1s": 0.17, "Ti12 2p": 0.0, "Ti20 2p": 0.03, "O182 1s": 0.02, "O279 1s": 0.04, "N1 1s": 0.17, "Ta243 4f": 0.28, "O133 1s": 0.02}}], "agreement_of_the_functionals_on_the_changes": {"margin": 0.1, "all methods": {"on_each_atom's_sign": {"agree": 2, "disagree": 0, "too_close_to_tell": 1}, "on_each_pair's_order": {"agree": 3, "disagree": 0}}, "LAK against r²SCAN": {"on_each_atom's_sign": {"agree": 2, "disagree": 0, "too_close_to_tell": 1}, "on_each_pair's_order": {"agree": 3, "disagree": 0}, "mean_difference": 0.01, "mean_absolute_difference_as_percent_of_the_mean_size": 5.2, "mean_absolute_difference_in_changes_between_atoms_as_percent_of_their_mean_size": 5.6}, "PBEsol against r²SCAN": {"on_each_atom's_sign": {"agree": 2, "disagree": 0, "too_close_to_tell": 1}, "on_each_pair's_order": {"agree": 3, "disagree": 0}, "mean_difference": -0.0233, "mean_absolute_difference_as_percent_of_the_mean_size": 11.5, "mean_absolute_difference_in_changes_between_atoms_as_percent_of_their_mean_size": 11.2}}, "median minutes for one hole on 32 CPUs, with each functional starting from the last one's orbitals": {"PBEsol": 14.0, "r²SCAN": 9.4, "LAK": 8.2}, "run_times": ["single points of the ground state in VASP, in PBEsol, then r²SCAN, then LAK, 2 runs (281 to 282 atoms): 1,906 to 2,340 s each on 32 vCPUs (AMD EPYC, Intel Xeon).", "single points with a core hole in VASP, in PBEsol, then r²SCAN, then LAK, 13 runs (281 to 282 atoms): 1,241 to 4,263 s each on 32 vCPUs (AMD EPYC, Intel Xeon)."]}